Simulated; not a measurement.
{"formula": "PdAu8Al6", "space_group": "R-3", "property": "Bader charges", "method": {"name": "r²SCAN, with Bader's analysis of the density", "program": "our DFT code", "known_error": "In our tests on over 100 crystals, our DFT code's and VASP's mean charges of an element differed by 0.01 e in the median, and by about 0.3 e at most, in perchlorates, where our DFT code's match a calculation with all the electrons."}, "notes": ["Sites are numbered by element in the order of the structure's list, and are given only where an element's atoms differ by 0.05 e or more.", "A Bader charge is not an oxidation state: in a salt it's usually smaller, and in an alloy it also counts how the atoms share the space.", "Our own script averages the atoms' charges, and gives any maximum of the density on a bond between two like atoms of a non-metal or metalloid to those atoms.", "Electrons between the atoms, as in an electride, count as an atom's unless the density has a maximum there.", "The values leave out spin–orbit coupling."], "caution": "The crystal's structure or ground state is in some doubt; see the notes after the results.", "values": {"mean_charges_e": {"Pd": -1.23, "Au": -1.29, "Al": 1.93}, "charges_of_unlike_sites_e": {"Au1": -1.82, "Au2": -1.12}, "mean_basin_volumes_Å3": {"Pd": 20.9, "Au": 24.7, "Al": 6.5}}, "structure": {"cell": {"a": 7.43, "c": 16.157}, "sites": [["Pd", "3a", 0, 0, 0], ["Au", "6c", 0, 0, 0.3673], ["Au", "18f", -0.0205, 0.3444, 0.2145], ["Al", "18f", 0.028, 0.6749, 0.9486]], "relaxed_in": "r²SCAN", "starting_structure": "a calculated one from the Alexandria database"}, "ground_state": {"method": "r²SCAN", "program": "our DFT code", "energy_above_hull_meV_per_atom": 49, "magnetic_order": "none"}, "notes_on_the_results": {"notes": ["The remaining notes are on the crystal's structure and ground state.", "The crystal's relaxation moved far from the starting structure."]}, "run_times": {"this_property": ["Our DFT code, r²SCAN single point with Bader charges (15 atoms, 7×7×7 k-mesh): 15 s on 16 vCPUs (AMD EPYC)."]}}